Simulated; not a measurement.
{"formula": "Pb4I3Br5", "space_group": "P3m1", "property": "electric field gradients and quadrupole couplings", "method": {"name": "r²SCAN+rVV10", "program": "dft", "known_error": "In our tests on 74 crystals, 83 quadrupole couplings of various elements lay typically 10% from the measured ones, and within 25% four times in five, though small ones can be far off."}, "notes": ["The gradients are for atoms at rest. Vzz is the tensor's principal value of largest size. A coupling is the size of eQVzz/h, for the isotope's tabulated quadrupole moment Q (Stone, IAEA, INDC(NDS)-0833, 2021). A site's number counts its element's sites in the structure's order.", "Spin–orbit coupling is left out, which can move the gradients at and beside Pb and I. In our tests it moved some heavy elements' by next to nothing, and Bi's in Bi₂Se₃ by over half.", "We haven't compared a gradient at Pb1, Pb2, Pb3 and Pb4 with measurement, so the known error doesn't cover it.", "The remaining notes are on the crystal's structure and ground state.", "Without spin–orbit coupling, the gap in r²SCAN+rVV10 of a halide of Tl or Pb is typically about 10% too narrow.", "With spin–orbit coupling a gap in r²SCAN+rVV10 is usually too narrow, so it needn't be nearer the real one than the gap without."], "structure": {"cell": {"a": 4.472, "c": 26.141}, "sites": [["Pb", "1a", 0, 0, 0], ["Pb", "1a", 0, 0, 0.2551], ["Pb", "1b", "1/3", "2/3", 0.4886], ["Pb", "1b", "1/3", "2/3", 0.7444], ["I", "1c", "2/3", "1/3", 0.1812], ["I", "1c", "2/3", "1/3", 0.6705], ["I", "1c", "2/3", "1/3", 0.9262], ["Br", "1a", 0, 0, 0.5513], ["Br", "1a", 0, 0, 0.8066], ["Br", "1b", "1/3", "2/3", 0.0622], ["Br", "1b", "1/3", "2/3", 0.3172], ["Br", "1c", "2/3", "1/3", 0.427]], "relaxed_in": "r²SCAN+rVV10", "starting_structure": "a calculated one from the Open Quantum Materials Database"}, "values": {"sites": {"Pb1": {"Vzz_1e21_V_per_m2": 2.7, "asymmetry": 0.0}, "Pb2": {"Vzz_1e21_V_per_m2": 2.7, "asymmetry": 0.0}, "Pb3": {"Vzz_1e21_V_per_m2": 7.46, "asymmetry": 0.0}, "Pb4": {"Vzz_1e21_V_per_m2": 2.74, "asymmetry": 0.0}, "I1": {"Vzz_1e21_V_per_m2": 2.95, "asymmetry": 0.0, "isotope": "127I", "quadrupole_coupling_size_MHz": 49.2, "highest_NQR_line_MHz": 14.7}, "I2": {"Vzz_1e21_V_per_m2": 2.95, "asymmetry": 0.0, "isotope": "127I", "quadrupole_coupling_size_MHz": 49.1, "highest_NQR_line_MHz": 14.7}, "I3": {"Vzz_1e21_V_per_m2": 3.08, "asymmetry": 0.0, "isotope": "127I", "quadrupole_coupling_size_MHz": 51.3, "highest_NQR_line_MHz": 15.4}, "Br1": {"Vzz_1e21_V_per_m2": -3.3, "asymmetry": 0.0, "Vzz_axis": "along c", "isotope": "79Br", "quadrupole_coupling_size_MHz": 24.6, "highest_NQR_line_MHz": 12.3}, "Br2": {"Vzz_1e21_V_per_m2": -2.75, "asymmetry": 0.0, "Vzz_axis": "along c", "isotope": "79Br", "quadrupole_coupling_size_MHz": 20.5, "highest_NQR_line_MHz": 10.2}, "Br3": {"Vzz_1e21_V_per_m2": -2.8, "asymmetry": 0.0, "Vzz_axis": "along c", "isotope": "79Br", "quadrupole_coupling_size_MHz": 20.9, "highest_NQR_line_MHz": 10.4}, "Br4": {"Vzz_1e21_V_per_m2": -2.34, "asymmetry": 0.0, "Vzz_axis": "along c", "isotope": "79Br", "quadrupole_coupling_size_MHz": 17.5, "highest_NQR_line_MHz": 8.74}, "Br5": {"Vzz_1e21_V_per_m2": -3.69, "asymmetry": 0.0, "Vzz_axis": "along c", "isotope": "79Br", "quadrupole_coupling_size_MHz": 27.5, "highest_NQR_line_MHz": 13.8}}}, "ground_state": {"method": "r²SCAN+rVV10", "program": "dft", "energy_above_hull_meV_per_atom": 28, "magnetic_order": "none"}, "notes_on_the_results": {"notes": ["By Löwdin's projections, Br1's p orbital along the axis of Vzz holds 1.83 electrons, and the two across it 1.78 each on average; Br3's p orbital along the axis of Vzz holds 1.82 electrons, and the two across it 1.78 each on average; Br5's p orbital along the axis of Vzz holds 1.82 electrons, and the two across it 1.78 each on average. These counts move charge from anions to cations, so they compare only between sites with like neighbours, and to about 0.03 electron. In our tests an imbalance of under 0.2 electron followed the gradient poorly."]}, "run_times": {"this_property": ["r²SCAN+rVV10 single point with electric field gradients (12 atoms, 144 k-points): 32 s on 4 vCPUs (Intel Xeon).", "r²SCAN+rVV10 single point (12 atoms, 144 k-points): 77 s on 4 vCPUs (Intel Xeon).", "Together these used 7.3 vCPU-minutes."]}}